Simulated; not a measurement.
{"formula": "Sc5MgIn4", "space_group": "Pmmm", "property": "electric field gradients and quadrupole couplings", "method": {"name": "r²SCAN", "program": "dft", "known_error": "In our tests on 74 crystals, none a known magnet or with a U, 83 quadrupole couplings lay typically 10% from the measured ones, but small ones can be far off, and in four salts with nearly degenerate d orbitals Fe's Mössbauer splittings were mostly 1.6 to 3 times too large."}, "notes": ["The gradients are for atoms at rest. Vzz is the tensor's principal value of largest size. A coupling is the size of eQVzz/h, for the isotope's tabulated quadrupole moment Q (Stone, IAEA, INDC(NDS)-0833, 2021). A site's number counts its element's sites in the structure's order.", "Spin–orbit coupling is left out, which can move the gradients at and beside In. In our tests it moved some heavy elements' by next to nothing, and Bi's in Bi₂Se₃ by over half.", "The gradients are those of the magnetic state, whose order, uneven filling of the orbitals or slight distortion can give a site a gradient or an asymmetry that the structure's symmetry forbids. Where it makes a site's atoms differ, the largest is given. An NQR line leaves out the hyperfine field of that order, which would split it."], "caution": "Some of these results are doubtful; see the notes after them.", "values": {"sites": {"Sc1": {"Vzz_1e21_V_per_m2": 1.15, "asymmetry": 0.7, "isotope": "45Sc", "quadrupole_coupling_size_MHz": 6.12, "highest_NQR_line_MHz": 1.24}, "Sc2": {"Vzz_1e21_V_per_m2": 1.21, "asymmetry": 0.31, "isotope": "45Sc", "quadrupole_coupling_size_MHz": 6.42, "highest_NQR_line_MHz": 1.36}, "Sc3": {"Vzz_1e21_V_per_m2": 1.17, "asymmetry": 0.11, "isotope": "45Sc", "quadrupole_coupling_size_MHz": 6.21, "highest_NQR_line_MHz": 1.33}, "Mg": {"Vzz_1e21_V_per_m2": 0.83, "asymmetry": 0.01, "isotope": "25Mg", "quadrupole_coupling_size_MHz": 4.0, "highest_NQR_line_MHz": 1.2}, "In1": {"Vzz_1e21_V_per_m2": -13.3, "asymmetry": 0.04, "Vzz_axis": "along b", "isotope": "115In", "quadrupole_coupling_size_MHz": 248, "highest_NQR_line_MHz": 41.3}, "In2": {"Vzz_1e21_V_per_m2": -12.9, "asymmetry": 0.39, "Vzz_axis": "along b", "isotope": "115In", "quadrupole_coupling_size_MHz": 240, "highest_NQR_line_MHz": 39.5}}}, "structure": {"cell": {"a": 3.255, "b": 4.313, "c": 15.997}, "sites": [["Sc", "1a", 0, 0, 0], ["Sc", "2q", 0, 0, 0.1977], ["Sc", "2q", 0, 0, 0.3961], ["Mg", "1h", 0.5, 0.5, 0.5], ["In", "2t", 0.5, 0.5, 0.0997], ["In", "2t", 0.5, 0.5, 0.3003]], "relaxed_in": "r²SCAN", "starting_structure": "a calculated one from the Alexandria database"}, "ground_state": {"method": "r²SCAN", "program": "dft", "energy_above_hull_meV_per_atom": 26, "magnetic_order": "antiferromagnetic", "kind_of_order_is_decided_in_this_method": false}, "notes_on_the_results": {"notes": ["By Löwdin's projections, In1's p orbital along the axis of Vzz holds 1.03 electrons, and the two across it 0.76 each on average; In2's p orbital along the axis of Vzz holds 1.05 electrons, and the two across it 0.85 each on average. These counts move charge from anions to cations, so they compare only between sites with like neighbours, and to about 0.03 electron. In our tests such counts followed large changes of a gradient, but not always those of about 10%.", "At Sc1, Sc2, Sc3 and Mg, a coarser mesh of k-points may change the gradient by up to a quarter, or by 0.04 × 10²¹ V/m² where it is small.", "The remaining notes are on the crystal's structure and ground state.", "The crystal's relaxation began in space group P4/mmm with 10 atoms in the primitive cell, and didn't keep that symmetry.", "The magnetic order is undecided, since the lowest states are too close to rank with confidence. DFT often gives a metal weak moments that the real one lacks, so this one's may not be real."]}, "run_times": {"this_property": ["r²SCAN single point with electric field gradients, 2 runs (20 atoms, spin-polarised): 46 s (192 k-points) and 65 s (400 k-points) on 16 vCPUs (AMD EPYC).", "r²SCAN single point (20 atoms, 200 k-points, spin-polarised): 57 s on 16 vCPUs (AMD EPYC).", "Together these used 45 vCPU-minutes."]}}